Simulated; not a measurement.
{"material": "amorphous SiO₂/largely crystalline HfO₂ with an oxide layer of 75% Sr and 25% Nd", "family": "dipole layers between amorphous silica and largely crystalline hafnia", "design": {"dopant": "Nd", "codopant": "Sr", "share": 75}, "added_cations_1e14_per_cm2": {"Nd": 1.81, "Sr": 5.44}, "method": "Learned potentials made this structure. NEP89 quenched the two films, and PET-MAD relaxed them, and then, with every mass set to 25 u, melted the middle of the stack at 5000 K, held it at 3200 K for 4.5 ps, cooled it to 1400 K in 9 ps and then to 100 K, and relaxed it. r²SCAN in our DFT code at 500 eV (PAW, Γ point, dipole correction) then relaxed it for up to 12 steps, towards 0.12 eV/Å. Atoms tagged 0 stayed where the potentials put them, and those tagged 2 moved as one body. The undoped stacks' and crystalline oxides' values were calculated beforehand in our DFT code, with the same PAW files. A threshold shift is the vacuum step of a blank, which is the same stack with a layer of HfO₂, less this stack's. The learned potential is poor for open 4f shells, so it melted La in place of Nd, and only the DFT relaxation tells the two apart. There Nd is trivalent, with its 4f electrons held in the core, so their levels are left out of the gap.", "check_against_measurements": "This method missed its check: for six elements, differences between mean shifts were 0.32 V off, where 0.25 was allowed and predicting no change gives 0.44. That supports a large change's direction, and not its size. The other quantities are unchecked. No measured shift was compared for Nd. Measured with Sr alone, in other stacks: the most negative of five caps of unknown dose (Kirsch et al., Applied Physics Letters, 2008), whose shifts were 0.25 to 0.6 V in size (Sivasubramani et al., VLSI Symposium 2007).", "limits": "There is no silicon channel, gate metal or fixed charge, and the layer was put at the interface by hand. The potentials have no explicit long-range electrostatics. PET-MAD's energies favour large dipoles more than r²SCAN's do, so it probably exaggerates differences between layers. The slab's free faces can set its gap. The melt's height is fixed by an assumed volume for each oxide, which the added thickness mostly repeats.", "note": "This is one small glass. Its step scatters from glass to glass by 0.6 to 1.2 V, depending on the layer, so only the mean of many is a prediction. A state's shares are as our DFT code divides it among the atoms, and another division would give other shares.", "caution": "Some of these results are doubtful; see the notes after them.", "zero_of_the_shifts": "The blank only adds HfO₂ to HfO₂, which should shift nothing, yet its vacuum step lies 0.26 ± 0.05 V from that of the stack with no layer, for an unknown cause. So the zero of these shifts is unsure by about that much, and those from the blank were mostly more negative than the measured ones.", "threshold_shift_of_all_cells_V": {"mean": -0.955, "standard_error": 0.083, "cells": 128, "mean_from_the_stack_with_no_layer": -0.69}, "r2SCAN": {"vacuum_step_hafnia_less_silica_eV": -0.136, "slab_gap_eV": 4.183, "highest_filled_state_shares": {"Si": 0.0, "O": 0.96, "Hf": 0.04, "Nd": 0.0, "Sr": 0.0}, "lowest_empty_state_shares": {"Si": 0.24, "O": 0.62, "Hf": 0.03, "Nd": 0.03, "Sr": 0.07}, "threshold_shift_V": -0.486, "largest_force_left_eV_per_angstrom": 0.496, "dopants": {"Nd": {"effective_coordination_number": 5.66, "oxygen_bond_angstrom": 2.365, "share_of_its_oxygens_on_Si": 0.45, "share_of_its_oxygens_on_Hf": 0.55}, "Sr": {"effective_coordination_number": 5.08, "oxygen_bond_angstrom": 2.505, "share_of_its_oxygens_on_Si": 0.6, "share_of_its_oxygens_on_Hf": 0.43}}, "Si_O_Si_bridges": 43, "oxygens_on_one_Si": 10, "O_O_bonds": 0}, "structure_from_the_learned_potentials": {"cell_angstrom": [10.5, 10.5, 30.0], "elements": "Si O O Si Si O O O O Si O O O Si O Si O Si O O O O Si O Si Si Si Si O O Si O O O Si Si Si Si O O O O Si O O O Si O O O O O O O O Si O O O O O O O O O Si O Si O Si O Si O O O Hf O O Hf O Hf Hf Hf O O Hf Hf O Hf O O O Hf O Hf O O O O O Hf Hf O O Hf O Hf O O O O O O Hf Hf O O Hf O O O O O Hf O Hf O O O Hf O Hf O O O Hf Hf O O Hf O O O O Nd Sr Sr Sr O O Sr O O O Sr Nd O O Sr O O", "tags": "01111010111010101101110001110011001101001000010100111111110111100010000121221121212121122221121111212221221111211112212212112222221221121211212111111111111111111", "positions_angstrom": [[6.169, 8.598, 8.861], [3.451, 1.197, 12.445], [9.87, 2.989, 10.366], [10.132, 9.651, 10.833], [7.398, 4.914, 11.319], [3.147, 6.063, 7.102], [2.149, 3.635, 14.791], [7.966, 6.501, 6.358], [5.556, 8.264, 10.332], [10.405, 9.819, 13.858], [6.945, 8.403, 18.65], [3.481, 0.656, 8.521], [8.823, 9.478, 13.765], [1.668, 5.991, 7.792], [4.41, 9.012, 12.703], [1.436, 3.488, 6.493], [5.856, 0.538, 13.457], [4.313, 0.087, 13.372], [7.749, 8.847, 9.052], [0.692, 3.853, 12.657], [5.062, 1.33, 10.531], [4.247, 6.495, 11.871], [9.06, 3.06, 6.838], [9.16, 4.525, 7.483], [2.323, 1.757, 8.709], [9.815, 3.48, 11.912], [4.748, 5.113, 12.595], [1.597, 7.758, 10.404], [2.502, 4.258, 5.48], [5.231, 5.897, 5.702], [8.408, 7.539, 9.828], [7.12, 3.514, 10.677], [0.892, 1.212, 9.231], [1.892, 6.64, 9.272], [4.326, 8.05, 11.376], [9.45, 1.949, 14.468], [6.396, 6.218, 6.846], [3.434, 4.505, 15.437], [6.425, 4.864, 7.783], [9.197, 1.808, 7.872], [7.517, 6.371, 10.535], [5.918, 7.503, 7.701], [6.14, 3.351, 7.206], [2.119, 2.193, 7.157], [5.834, 2.175, 8.275], [2.862, 2.621, 10.023], [3.899, 4.96, 6.129], [3.668, 10.341, 14.82], [10.445, 3.09, 5.898], [4.702, 3.563, 6.457], [1.0, 7.129, 11.703], [3.031, 8.508, 10.58], [9.064, 8.395, 11.062], [8.114, 1.579, 15.211], [4.203, 5.228, 14.118], [3.858, 2.259, 11.272], [6.368, 5.202, 12.573], [9.243, 0.436, 10.224], [7.493, 2.953, 6.323], [10.107, 3.302, 15.037], [8.911, 4.833, 12.034], [0.666, 8.998, 9.788], [9.155, 2.271, 12.834], [9.209, 6.753, 8.69], [0.376, 6.528, 6.871], [5.028, 0.92, 8.94], [0.296, 10.05, 12.245], [9.854, 1.72, 9.354], [5.696, 10.062, 8.44], [9.309, 6.097, 7.241], [1.32, 4.409, 7.852], [0.734, 4.212, 14.279], [7.382, 10.181, 22.703], [5.62, 3.539, 20.829], [2.128, 2.445, 24.468], [5.632, 3.817, 22.993], [7.367, 5.956, 19.084], [3.755, 0.755, 18.628], [3.884, 6.4, 24.096], [3.811, 6.015, 18.921], [2.131, 3.815, 22.995], [5.492, 9.994, 18.936], [9.131, 9.067, 22.996], [9.052, 1.12, 20.152], [5.634, 5.255, 24.519], [7.461, 2.285, 20.424], [0.375, 7.468, 20.362], [7.38, 7.655, 22.511], [0.384, 6.402, 24.096], [0.379, 7.654, 22.511], [9.131, 7.696, 24.469], [5.626, 8.874, 20.827], [2.147, 10.055, 19.257], [5.633, 0.005, 24.518], [2.162, 4.837, 19.297], [3.815, 8.756, 18.817], [5.784, 1.05, 20.219], [2.095, 6.29, 20.716], [2.128, 7.695, 24.471], [9.143, 3.579, 20.842], [2.131, 9.066, 22.997], [7.383, 6.402, 24.095], [3.876, 7.654, 22.512], [6.014, 7.819, 15.808], [0.382, 1.152, 24.093], [0.381, 10.18, 22.705], [0.368, 2.099, 20.247], [5.58, 6.322, 20.679], [2.116, 8.821, 20.887], [0.424, 3.556, 18.858], [0.378, 2.404, 22.509], [0.716, 8.661, 14.61], [0.122, 0.801, 14.574], [9.2, 4.85, 19.052], [7.389, 7.466, 20.454], [9.131, 0.005, 24.519], [3.875, 2.404, 22.51], [5.521, 4.906, 19.141], [0.383, 4.931, 22.706], [2.132, 0.004, 24.52], [3.839, 3.512, 18.884], [5.629, 2.447, 24.464], [0.521, 6.025, 18.739], [3.878, 7.428, 20.408], [2.134, 5.254, 24.52], [3.882, 1.153, 24.094], [9.129, 2.447, 24.465], [3.882, 4.93, 22.706], [5.629, 7.696, 24.467], [9.132, 3.818, 22.993], [9.237, 6.26, 20.529], [7.382, 1.153, 24.092], [3.881, 10.18, 22.706], [2.156, 1.028, 20.675], [2.154, 3.545, 20.852], [5.631, 9.068, 22.995], [3.918, 2.143, 20.331], [7.377, 2.406, 22.508], [6.562, 0.326, 17.458], [7.222, 6.874, 17.151], [9.133, 5.255, 24.519], [9.104, 8.749, 20.764], [7.382, 4.932, 22.703], [2.799, 5.736, 16.253], [7.062, 9.81, 15.31], [2.555, 1.532, 16.29], [9.688, 7.032, 13.074], [7.244, 1.267, 11.669], [0.774, 0.847, 18.52], [4.246, 3.254, 16.009], [3.734, 7.727, 15.037], [0.416, 5.721, 14.603], [8.716, 8.258, 16.53], [0.692, 8.629, 18.669], [9.114, 9.979, 18.407], [0.243, 7.044, 16.581], [7.462, 3.41, 18.778], [4.294, 3.692, 11.912], [6.544, 2.901, 16.553], [8.913, 5.607, 17.108], [5.946, 5.252, 17.176]]}, "structure_after_r2SCAN": {"cell_angstrom": [10.5, 10.5, 30.0], "elements": "Si O O Si Si O O O O Si O O O Si O Si O Si O O O O Si O Si Si Si Si O O Si O O O Si Si Si Si O O O O Si O O O Si O O O O O O O O Si O O O O O O O O O Si O Si O Si O Si O O O Hf O O Hf O Hf Hf Hf O O Hf Hf O Hf O O O Hf O Hf O O O O O Hf Hf O O Hf O Hf O O O O O O Hf Hf O O Hf O O O O O Hf O Hf O O O Hf O Hf O O O Hf Hf O O Hf O O O O Nd Sr Sr Sr O O Sr O O O Sr Nd O O Sr O O", "tags": "01111010111010101101110001110011001101001000010100111111110111100010000121221121212121122221121111212221221111211112212212112222221221121211212111111111111111111", "positions_angstrom": [[6.169, 8.598, 8.861], [3.497, 1.185, 12.502], [9.919, 3.108, 10.191], [10.155, 9.692, 10.756], [7.41, 4.968, 11.286], [3.147, 6.063, 7.102], [2.22, 3.736, 14.583], [7.966, 6.501, 6.358], [5.507, 8.233, 10.277], [10.521, 10.047, 13.65], [7.379, 8.695, 18.293], [3.481, 0.656, 8.521], [8.929, 9.772, 13.506], [1.668, 5.991, 7.792], [4.484, 9.03, 12.6], [1.436, 3.488, 6.493], [5.926, 0.524, 13.394], [4.397, 0.002, 13.36], [7.749, 8.847, 9.052], [0.811, 4.046, 12.422], [5.07, 1.338, 10.532], [4.238, 6.459, 11.77], [9.06, 3.06, 6.838], [9.16, 4.525, 7.483], [2.323, 1.757, 8.709], [9.919, 3.642, 11.719], [4.757, 5.147, 12.576], [1.544, 7.774, 10.37], [2.502, 4.258, 5.48], [5.231, 5.897, 5.702], [8.43, 7.568, 9.829], [7.147, 3.58, 10.616], [0.892, 1.212, 9.231], [1.892, 6.64, 9.272], [4.298, 8.035, 11.344], [9.556, 2.184, 14.225], [6.396, 6.218, 6.846], [3.521, 4.449, 15.326], [6.425, 4.864, 7.783], [9.197, 1.808, 7.872], [7.5, 6.437, 10.533], [5.918, 7.503, 7.701], [6.14, 3.351, 7.206], [2.119, 2.193, 7.157], [5.834, 2.175, 8.275], [2.867, 2.597, 10.046], [3.899, 4.96, 6.129], [3.821, 10.269, 14.828], [10.445, 3.09, 5.898], [4.702, 3.563, 6.457], [0.859, 7.159, 11.625], [2.969, 8.506, 10.606], [9.072, 8.462, 11.043], [8.181, 1.835, 14.887], [4.259, 5.34, 14.118], [3.87, 2.244, 11.307], [6.384, 5.207, 12.553], [9.218, 0.472, 10.209], [7.493, 2.953, 6.323], [10.164, 3.576, 14.752], [8.948, 4.931, 11.95], [0.632, 8.995, 9.68], [9.332, 2.377, 12.591], [9.209, 6.753, 8.69], [0.376, 6.528, 6.871], [5.028, 0.92, 8.94], [0.462, 10.199, 12.057], [9.854, 1.72, 9.354], [5.696, 10.062, 8.44], [9.309, 6.097, 7.241], [1.32, 4.409, 7.852], [0.867, 4.428, 14.038], [7.865, 10.552, 22.317], [6.111, 3.891, 20.481], [2.612, 2.817, 24.082], [6.116, 4.188, 22.607], [7.862, 6.26, 18.739], [4.257, 1.075, 18.38], [4.367, 6.772, 23.71], [4.346, 6.4, 18.526], [2.615, 4.187, 22.609], [5.958, 10.335, 18.652], [9.615, 9.438, 22.61], [9.546, 1.49, 19.74], [6.118, 5.626, 24.133], [7.945, 2.629, 20.054], [0.876, 7.795, 19.969], [7.864, 8.026, 22.125], [0.867, 6.773, 23.71], [0.862, 8.025, 22.125], [9.615, 8.068, 24.083], [6.091, 9.228, 20.462], [2.629, 10.407, 18.897], [6.117, 0.377, 24.132], [2.656, 5.165, 18.746], [4.302, 9.058, 18.396], [6.283, 1.416, 19.892], [2.593, 6.616, 20.241], [2.612, 8.067, 24.085], [9.624, 3.938, 20.45], [2.614, 9.437, 22.611], [7.867, 6.773, 23.709], [4.36, 8.025, 22.126], [6.554, 7.962, 15.428], [0.866, 1.524, 23.707], [0.865, 10.551, 22.319], [0.858, 2.464, 19.87], [6.065, 6.673, 20.339], [2.608, 9.158, 20.503], [0.886, 3.882, 18.437], [0.862, 2.775, 22.123], [0.815, 8.922, 14.434], [0.226, 1.032, 14.394], [9.693, 5.175, 18.692], [7.901, 7.798, 20.086], [9.615, 0.376, 24.133], [4.359, 2.775, 22.124], [6.035, 5.238, 18.853], [0.867, 5.302, 22.32], [2.616, 0.376, 24.134], [4.405, 3.856, 18.515], [6.113, 2.818, 24.078], [0.959, 6.364, 18.361], [4.352, 7.766, 20.052], [2.618, 5.625, 24.134], [4.366, 1.524, 23.708], [9.613, 2.818, 24.079], [4.366, 5.302, 22.319], [6.113, 8.068, 24.081], [9.616, 4.189, 22.607], [9.724, 6.606, 20.164], [7.866, 1.525, 23.706], [4.365, 10.551, 22.32], [2.593, 1.366, 20.32], [2.642, 3.903, 20.397], [6.115, 9.439, 22.608], [4.382, 2.504, 19.981], [7.861, 2.777, 22.122], [7.018, 0.624, 17.166], [7.751, 7.159, 16.826], [9.617, 5.627, 24.133], [9.593, 9.101, 20.348], [7.866, 5.304, 22.317], [2.956, 5.485, 16.453], [7.29, 10.058, 15.106], [2.553, 1.519, 15.83], [9.603, 7.187, 13.092], [7.279, 1.373, 11.682], [1.269, 1.182, 18.106], [4.362, 3.172, 15.736], [4.426, 7.436, 15.987], [0.711, 5.956, 14.372], [9.15, 8.572, 16.232], [1.215, 8.947, 18.247], [9.599, 10.321, 18.039], [0.624, 7.395, 16.248], [7.88, 3.752, 18.407], [4.298, 3.687, 11.952], [6.67, 3.075, 16.35], [9.38, 5.911, 16.728], [6.301, 5.615, 16.835]]}, "notes_on_the_results": {"known_limit": "Where our DFT code holds a lanthanide's 4f shell in the core, it uses pslibrary's PAW files with an added f projector. That projector was set by agreement with VASP, so a repeat in VASP isn't wholly independent. "}, "run_times": ["melt and quench of 2 cells with the learned potential PET-MAD, 64 runs (161 atoms): 1,930 to 5,712 s each on 4 vCPUs (AMD EPYC, Intel Xeon).", "r²SCAN relaxation in our DFT code, 128 runs (161 atoms): 146 to 1,354 s each on 16 vCPUs (AMD EPYC, Intel Xeon).", "HSE06 single point in our DFT code, 4 runs (161 atoms): 535 to 1,103 s each on 16 vCPUs (AMD EPYC, Intel Xeon)."]}